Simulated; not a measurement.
{"formula": "TmNiAl4", "space_group": "Cmcm", "property": "Bader charges", "method": {"name": "r²SCAN, with Bader's analysis of the density", "program": "our DFT code", "known_error": "In our tests on ten compounds of lanthanides with 4f in the core, our DFT code's charge on the lanthanide was 0.03 to 0.08 e higher than VASP's, and no other element's differed by more."}, "notes": ["Sites are numbered by element in the order of the structure's list, and are given only where an element's atoms differ by 0.05 e or more.", "A Bader charge is not an oxidation state: in a salt it's usually smaller, and in an alloy it also counts how the atoms share the space.", "Our own script averages the atoms' charges, and gives any maximum of the density on a bond between two like atoms of a non-metal or metalloid to those atoms.", "Electrons between the atoms, as in an electride, count as an atom's unless the density has a maximum there.", "The remaining notes are on the crystal's structure and ground state.", "Tm is calculated as trivalent, with its 4f electrons held in the core, so their moment and levels are left out. Its PAW file is pslibrary's, regenerated with an added f projector that was set by agreement with VASP."], "structure": {"cell": {"a": 4.009, "b": 15.171, "c": 6.586}, "sites": [["Tm", "4c", 0, 0.3802, 0.25], ["Ni", "4c", 0, 0.7276, 0.25], ["Al", "4a", 0, 0, 0], ["Al", "4c", 0, 0.5758, 0.25], ["Al", "8f", 0, 0.1882, 0.0534]], "relaxed_in": "r²SCAN", "starting_structure": "a calculated one from the Materials Project"}, "values": {"mean_charges_e": {"Tm": 1.43, "Ni": -3.75, "Al": 0.58}, "charges_of_unlike_sites_e": {"Al1": -0.41, "Al2": 0.33, "Al3": 1.2}, "mean_basin_volumes_Å3": {"Tm": 16.0, "Ni": 27.5, "Al": 14.1}}, "ground_state": {"method": "r²SCAN", "program": "our DFT code", "energy_above_hull_meV_per_atom": 1, "magnetic_order_without_4f_moments": "none"}, "run_times": {"this_property": ["Our DFT code, r²SCAN single point with Bader charges (12 atoms, 480 k-points): 12 s on 16 vCPUs (AMD EPYC)."]}}